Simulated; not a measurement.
{"property": "formation energy and charge levels of a defect in a 2D semiconductor or insulator", "host": "monolayer PdSe₂ (pentagonal)", "formula": "PdSe2", "defect": "Hf on a site of Pd", "symbol": "Hf_Pd", "series": ["Atoms on a site of Pd, in monolayer PdSe₂, with what is put in changing", "Monolayers with Hf on the site of a cation, with the host changing"], "method": "Plane-wave PAW DFT in our DFT code, on a free-standing monolayer that repeats only in its plane, with no symmetry and no vibrations. r²SCAN+rVV10 made 86 rough relaxations in a cell of 48 sites at one k-point, from different sites, remade bonds, random moves and net spins, and from the lowest neutral shapes among 120 relaxations in a learned potential. The search had no starts from the learned potential PET-MAD. In 3,051 other cases its starts gave a neutral form over 0.1 eV (4% of a typical gap) below the other first starts' in 1.0%, and such a form of another defect in 2.4%. That test covered only neutral states. r²SCAN+rVV10 relaxed the lowest few at each charge in the main cell of 72 sites at Γ, and HSE06, which has no dispersion here, relaxed the lowest few of those, and each charge's shape at the next. r²SCAN+rVV10 also tried HSE06's lowest. rev-vdW-DF2 relaxed only r²SCAN+rVV10's lowest, or failing that HSE06's. Each of these three functionals has its own lattice, which is held. Forces were brought under 0.025 eV/Å. The charges from −2 to +2 were tried. The screened hybrid is a single point on HSE06's structure. It is r²SCAN with a share of exact exchange that follows the sheet's calculated screening, from 7% at short range to 100% at long range. Spin–orbit coupling is only in the values that name it, which are single points with any moment along the normal. Each listed charge's lowest state in the main cell was tested by our DFT code's search for lower electronic states. A charged cell is corrected to a lone defect by our own form of the dielectric-slab correction (after Komsa and others, Phys. Rev. X 4, 031044), with r²SCAN+rVV10's static polarisabilities and the far atoms' potentials.", "lab_check_and_known_error": "This kind missed its lab check for levels, sites and ionisation energies, and passed it for the type of doping. The levels were measured by tunnelling in Mo and W dichalcogenides on substrates, while these sheets are free, and are themselves uncertain by 0.1 to 0.35 eV. With spin–orbit shifts added, HSE06's one-electron levels missed 21 measured depths by 0.30 eV on average (14% of the gap, against a mark of 10%), mostly by being shallower, and ordered 87% of clearly different pairs rightly. Its charge transition levels missed 12 by 0.29 eV (15%), the screened hybrid's by 0.27 (14%), and both ordered only 55% rightly. HSE06 had the measured type of doping in 24 of 26 cases, and the site, shape or spin in 10 of 14, some of them measured on thicker crystals, and two hosts' ionisation energies missed by 3% on average. Before doubtful measurements were set aside those were 25 of 29, 10 of 15 and, for three hosts, 6%. No formation energy was checked against a measurement. In r²SCAN+rVV10, and mostly in Mo and W dichalcogenides, a cell about twice as large moved formation energies and levels by 0.02 eV on average (under 1% of the mean energy or gap), though a shallow carrier's can move by 0.2. In that functional VASP repeated 49 formation energies to 0.02 eV on average (0.7% of their mean size), and 99 levels to under 0.01 eV (0.3% of the gap). In 59 cases from across this kind, a search with three times the starts found an HSE06 state that was over 0.1 eV lower (4% of a typical gap) at 10 of 195 charges, by up to 0.85 eV, though at none in a Mo or W dichalcogenide.", "definitions": "A defect counts as named while its guests stay near their sites and no other atom leaves its own by most of a bond. Other defects of the same atoms, such as swaps, weren't searched in full. Charge transition levels are thermodynamic, between the lowest shapes and spins found at each charge, and include the weakly screened energy of charging a sheet in vacuum. Of the band gaps, only the screened hybrid's and G₀W₀'s have that energy too, so a level just beyond another method's edge (a negative depth) can be inside a free sheet's gap. The screened hybrid's depths can be a few tenths of an eV too large, as its gap is mostly wider than G₀W₀'s and lacks spin–orbit coupling. A substrate or a dielectric would narrow the gap, and make donors and acceptors shallower. A carrier spreads over the cell if its mean weight on the outer half of the atoms is over 60% of that on all. A charge that is only such a carrier isn't counted, and a method that doesn't hold a charge has no value for its levels. A defect that is positive at mid-gap acts as a donor, and one that is negative as an acceptor, while a neutral one may still be a deep trap. There two charges are given where a level lies within 0.1 eV, and a neutral defect's spread carrier counts as given up. The screening length is 2π times the in-plane polarisability. One-electron levels are Kohn–Sham eigenvalues above that method's valence band, aligned by the far atoms with no charge correction. They're among the ten bands on either side of the last filled one, less those that spread over the cell. Without spin or spin–orbit coupling each holds two electrons. HSE06's solid reservoirs have r²SCAN+rVV10's cells, which are scaled to its own minimum unless they hold layers, chains or molecules. In a limit that is rich in one of the host's elements, the monolayer sets the other's, and no further compound is considered. A method in which the monolayer is unstable against its elements has no such limits. Heights count from the bent sheet, and nearest atoms are in Å from the defect's middle, with z along the normal. Moments are Hirshfeld's. A small v is a vacancy.", "notes": ["HSE06 suits metals poorly, so its formation energies that rest on metallic Pd are less sure, though the levels don't rest on that. In HSE06, r²SCAN+rVV10 and rev-vdW-DF2 that metal has a cohesion of about 3.0, 4.4 and 4.0 eV an atom.", "At the charge +2, HSE06 didn't hold a further hole at the defect.", "In HSE06 the level to the charge -2 lies well inside the conduction band, and isn't listed.", "In the screened hybrid the charge +1 is stable over less than 0.15 eV, which is within the method's error.", "In HSE06 the charge -1 is stable over less than 0.15 eV, which is within the method's error."], "host_values": {"lattice_constants_Å": {"HSE06": [5.681, 5.846], "r²SCAN+rVV10": [5.642, 5.846], "rev-vdW-DF2": [5.678, 5.882]}, "bonds_in_HSE06_Å": {"Se–Se": [2.37], "Pd–Se": [2.43, 2.44]}, "band_gap_eV": {"HSE06": 2.21, "screened hybrid": 2.8, "r²SCAN+rVV10": 1.61, "rev-vdW-DF2": 1.39, "r²SCAN+rVV10 with spin–orbit coupling": 1.6, "G₀W₀ from r²SCAN, on HSE06's structure": 2.54}, "valence_band_from_the_vacuum_eV": {"HSE06": -5.97, "screened hybrid": -6.3, "r²SCAN+rVV10": -5.61, "rev-vdW-DF2": -5.6, "r²SCAN+rVV10 with spin–orbit coupling": -5.61}, "static_screening_length_in_r²SCAN+rVV10_Å": 28.5, "formation_energy_eV_per_formula_unit": {"HSE06": -1.3, "r²SCAN+rVV10": -0.51, "rev-vdW-DF2": -0.38}}, "formation_energy_when_neutral_eV": {"from hcp Hf and fcc Pd": {"HSE06": -0.86, "r²SCAN+rVV10": -1.42, "rev-vdW-DF2": -1.17}, "on the two limits": "They are lower bounds, since a guest's own compounds with the host's elements may form first, which can raise them by several eV.", "Se-rich, with Hf from hcp Hf": {"HSE06": -2.16, "r²SCAN+rVV10": -1.92, "rev-vdW-DF2": -1.55}, "Pd-rich, with Hf from hcp Hf": {"HSE06": -0.86, "r²SCAN+rVV10": -1.42, "rev-vdW-DF2": -1.17}}, "charge_with_the_Fermi_level_at_mid_gap": {"HSE06": "0", "screened hybrid": "0", "r²SCAN+rVV10": "0", "rev-vdW-DF2": "0"}, "charges_stable_within_the_gap": {"HSE06": [0, -1], "screened hybrid": [1, 0, -1]}, "charge_transition_levels": [{"transition": "(+1/0)", "caution": "Some of these results are doubtful; see the notes after them.", "from_the_vacuum_eV": {"HSE06": -6.28, "screened hybrid": -6.23}, "above_the_valence_band_eV": {"HSE06": -0.31, "screened hybrid": 0.07}, "below_the_conduction_band_eV": {"HSE06": 2.52, "screened hybrid": 2.73}, "notes_on_the_results": {"caution": ["The defect overlaps its images, so this value depends on the cell's size."]}}, {"transition": "(0/-1)", "from_the_vacuum_eV": {"HSE06": -3.84, "screened hybrid": -3.98, "r²SCAN+rVV10": -3.95, "rev-vdW-DF2": -4.06, "r²SCAN+rVV10 with spin–orbit coupling": -3.96}, "above_the_valence_band_eV": {"HSE06": 2.13, "screened hybrid": 2.32, "r²SCAN+rVV10": 1.66, "rev-vdW-DF2": 1.53, "r²SCAN+rVV10 with spin–orbit coupling": 1.65}, "below_the_conduction_band_eV": {"HSE06": 0.08, "screened hybrid": 0.48, "r²SCAN+rVV10": -0.05, "rev-vdW-DF2": -0.14, "r²SCAN+rVV10 with spin–orbit coupling": -0.05}}], "agreement_of_the_methods": "HSE06, r²SCAN+rVV10 and rev-vdW-DF2 agree on the sign of the formation energy from the elements, and span 0.56 eV, or 39% of the largest. HSE06, screened hybrid, r²SCAN+rVV10 and rev-vdW-DF2 agree on its charge at mid-gap. From the vacuum, the 2 functionals' (+1/0) levels span 0.05 eV, or 2% of HSE06's gap. From the vacuum, the 4 functionals' (0/-1) levels span 0.22 eV, or 10% of HSE06's gap.", "states": [{"charge": 1, "method": "HSE06", "net_spin_μB": 1, "structure": "One Se lies 1.22 Å outwards and 0.48 Å sideways from a site of Se, with 1 Hf at 2.41 Å and 1 Pd at 2.53 Å. From it, that site's other neighbours are 1 Se at 3.74 Å. One Hf lies 0.96 Å sideways from a site of Pd, with 5 Se at 2.41, 2.61, 2.66, 2.77 and 3.00 Å and 2 Pd at 3.42 and 3.54 Å. Those two sites are 2.44 Å apart. The sheet bends by 0.5 Å across the cell.", "largest_moments_μB": ["Se 0.11", "Se 0.09", "Se 0.07", "Se 0.05"], "Bader_charges_e": ["Se -0.65", "Hf +1.98"], "one_electron_levels_in_the_gap_eV": {"HSE06": ["2.00: up, empty, 58% on Se, 33% on Pd, 9% on Hf", "2.05: up, empty, 53% on Se, 42% on Pd, 6% on Hf", "0.19: down, empty, 73% on Se, 26% on Pd", "2.01: down, empty, 58% on Se, 33% on Pd, 9% on Hf", "2.06: down, empty, 53% on Se, 42% on Pd, 5% on Hf"]}, "charge_correction_eV": 0.59, "nearest_atoms": ["Se 0.22 0.47 -2.18", "Hf -0.74 -0.56 -0.23", "Se -3.58 -1.31 0.37", "Pd 0.98 2.37 -0.70", "Se 1.52 -1.27 0.87", "Se -2.09 1.71 0.62", "Se -0.92 -3.00 -1.25", "Se 3.12 1.66 0.28", "Se -1.27 3.17 -1.05", "Pd 3.79 -0.61 -0.04", "Se -5.06 0.16 -0.73", "Pd 1.12 -3.56 -0.02", "Se -2.22 -4.17 0.38"], "next_states_found": [{"higher_by_eV": {"HSE06": 0.03}, "net_spin_μB": 1, "structure": "One Hf lies 0.18 Å along the normal and 0.81 Å sideways from a site of Pd, with 5 Se at 2.48, 2.60, 2.64, 2.71 and 2.90 Å and 2 Pd at 3.53 and 3.66 Å. Of the host's atoms, these have drawn apart: Se–Se from 2.37 to 3.19 Å. The sheet bends by 0.5 Å across the cell."}]}, {"charge": 0, "method": "HSE06", "net_spin_μB": 0, "structure": "One Se lies 1.25 Å outwards and 0.47 Å sideways from a site of Se, with 1 Hf at 2.41 Å and 1 Pd at 2.54 Å. From it, that site's other neighbours are 1 Se at 3.79 Å. One Hf lies 0.05 Å along the normal and 0.98 Å sideways from a site of Pd, with 5 Se at 2.41, 2.61, 2.65, 2.78 and 3.05 Å and 2 Pd at 3.42 and 3.52 Å. Those two sites are 2.44 Å apart. The sheet bends by 0.5 Å across the cell.", "Bader_charges_e": ["Se -0.69", "Hf +1.99"], "one_electron_levels_in_the_gap_eV": {"HSE06": ["2.02: empty, 58% on Se, 34% on Pd, 9% on Hf"], "r²SCAN+rVV10 with spin–orbit coupling": ["1.40 (×2): empty"]}, "nearest_atoms": ["Se 0.22 0.47 -2.23", "Hf -0.73 -0.57 -0.28", "Se -3.59 -1.31 0.45", "Pd 0.98 2.37 -0.72", "Se 1.51 -1.28 0.86", "Se -2.09 1.70 0.58", "Se -0.93 -2.99 -1.33", "Se 3.11 1.65 0.27", "Se -1.27 3.18 -1.08", "Pd 3.79 -0.61 -0.06", "Se -5.06 0.15 -0.72", "Pd 1.12 -3.56 -0.09", "Se -2.20 -4.16 0.32"]}, {"charge": -1, "method": "HSE06", "net_spin_μB": 1, "structure": "One Se lies 1.28 Å outwards and 0.48 Å sideways from a site of Se, with 1 Hf at 2.44 Å and 1 Pd at 2.50 Å. From it, that site's other neighbours are 1 Se at 3.80 Å. One Hf lies 0.22 Å along the normal and 1.10 Å sideways from a site of Pd, with 5 Se at 2.44, 2.52, 2.60, 2.84 and 3.15 Å and 2 Pd at 3.38 and 3.49 Å. Those two sites are 2.44 Å apart. Of the host's atoms, these have drawn apart: Se–Se from 2.37 to 2.90 Å. The sheet bends by 0.5 Å across the cell.", "largest_moments_μB": ["Se 0.48", "Se 0.29", "Hf 0.06"], "Bader_charges_e": ["Se -0.72", "Hf +1.98"], "one_electron_levels_in_the_gap_eV": {"HSE06": ["0.10: up, filled, 77% on Se, 20% on Pd", "0.14: up, filled, 75% on Se, 22% on Pd", "0.90: up, filled, 80% on Se, 15% on Pd, 5% on Hf", "0.11: down, filled, 75% on Se, 22% on Pd", "0.23: down, filled, 78% on Se, 20% on Pd", "2.07: down, empty, 65% on Se, 27% on Pd, 8% on Hf"], "r²SCAN+rVV10 with spin–orbit coupling": ["0.10 (×2): filled", "0.13: filled", "0.18: filled", "0.81: filled", "1.44: empty"]}, "charge_correction_eV": 0.72, "nearest_atoms": ["Se 0.79 0.72 -2.36", "Hf -0.27 -0.50 -0.53", "Se -3.20 -1.19 0.37", "Se 1.88 -1.13 0.78", "Se -1.74 1.79 0.29", "Pd 1.38 2.57 -0.80", "Se -0.49 -2.79 -1.56", "Se 3.45 1.80 0.25", "Se -0.86 3.34 -1.27", "Pd 1.44 -3.39 -0.15", "Pd 4.15 -0.46 -0.11", "Se -4.71 0.21 -0.82", "Se -1.93 -4.07 0.60"]}], "lowest_neutral_shapes_of_the_search": [{"method": "r²SCAN+rVV10, roughly, in the small cell", "above_the_lowest_eV": 0.0, "net_spin_μB": 0, "structure": "One Se lies 1.23 Å outwards and 0.46 Å sideways from a site of Se, with 1 Hf at 2.41 Å and 1 Pd at 2.54 Å. From it, that site's other neighbours are 1 Se at 3.80 Å. One Hf lies 0.05 Å along the normal and 0.98 Å sideways from a site of Pd, with 5 Se at 2.41, 2.60, 2.64, 2.77 and 3.02 Å and 2 Pd at 3.41 and 3.50 Å. Those two sites are 2.45 Å apart. The sheet bends by 0.4 Å across the cell."}, {"method": "r²SCAN+rVV10, roughly, in the small cell", "above_the_lowest_eV": 0.71, "net_spin_μB": 0, "structure": "One Se lies 0.37 Å inwards and 0.94 Å sideways from a site of Se, with 1 Se at 2.41 Å, 2 Pd at 2.49 Å and 1 Hf at 3.49 Å. One Se lies 1.24 Å outwards and 0.34 Å sideways from a site of Se, with 1 Hf at 2.43 Å and 1 Pd at 2.57 Å. From it, that site's other neighbours are 1 Se at 3.70 Å. One Se lies 0.61 Å outwards and 1.13 Å sideways from a site of Se, with 1 Se at 2.41 Å, 1 Pd at 2.50 Å and 1 Hf at 2.61 Å. From it, that site's other neighbours are 1 Pd at 3.75 Å. One Hf lies 1.12 Å sideways from a site of Pd, with 6 Se at 2.43, 2.61, 2.65, 2.74, 2.96 and 3.49 Å and 2 Pd at 3.12 and 3.41 Å. The sheet bends by 0.2 Å across the cell."}, {"method": "r²SCAN+rVV10, roughly, in the small cell", "above_the_lowest_eV": 0.8, "net_spin_μB": 0, "structure": "One Se lies 1.36 Å outwards and 0.34 Å sideways from a site of Se, with 1 Hf at 2.43 Å and 1 Pd at 2.58 Å. From it, that site's other neighbours are 1 Se at 3.66 Å. One Hf lies 0.10 Å along the normal and 0.97 Å sideways from a site of Pd, with 6 Se at 2.43, 2.75, 2.81 (×2), 2.87 and 2.94 Å and 2 Pd at 3.12 and 3.76 Å. Those two sites are 2.43 Å apart. The sheet bends by 0.5 Å across the cell."}], "run_times": ["r²SCAN+rVV10 single point in our DFT code (48 atoms): 26 s on 4 vCPUs (AMD EPYC).", "r²SCAN+rVV10 rough relaxations of the search, up to eight in turn, in our DFT code, 20 runs (48 atoms): 105 to 2,583 s each on 4 vCPUs (AMD EPYC 9755).", "relaxations with a learned potential, and not DFT (48 atoms): 7 s on one shared H100.", "r²SCAN+rVV10 single point in our DFT code, 5 runs (72 atoms): 30 to 155 s each on 16 vCPUs (AMD EPYC, AMD EPYC 9755).", "r²SCAN+rVV10 relaxation in our DFT code, 8 runs (72 atoms): 134 to 381 s each on 16 vCPUs (AMD EPYC 9755).", "HSE06 single point in our DFT code (72 atoms): 16 s on one H200.", "HSE06 relaxation in our DFT code, 10 runs (72 atoms): 13 to 23 s each on one H100.", "HSE06 search for a lower electronic state in our DFT code, 5 runs (72 atoms): 27 to 41 s each on one H100.", "screened hybrid single point in our DFT code (72 atoms): 26 s on one H200.", "screened hybrid single point with a search for a lower electronic state in our DFT code, 4 runs (72 atoms): 38 to 77 s each on one H100.", "rev-vdW-DF2 single point in our DFT code (72 atoms): 23 s on 16 vCPUs (AMD EPYC).", "rev-vdW-DF2 relaxation with a search for a lower electronic state in our DFT code, 4 runs (72 atoms): 122 to 404 s each on 16 vCPUs (AMD EPYC 9755).", "r²SCAN+rVV10 search for a lower electronic state in our DFT code, 3 runs (72 atoms): 286 to 343 s each on 16 vCPUs (AMD EPYC 9755).", "r²SCAN+rVV10 spin–orbit single point in our DFT code (72 atoms): 11 s on one H200.", "r²SCAN+rVV10 spin–orbit single point with a search for a lower electronic state in our DFT code, 3 runs (72 atoms): 21 to 26 s each on one H100."]}